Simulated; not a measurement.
{"material": "amorphous Si₄₄H₃₃N₂₃ at 2.154 g/cm³", "family": "covalent amorphous films", "design": {"base": "Si", "second": "N", "second_percent": 23, "third": "H", "third_percent": 33, "fourth": null, "fourth_percent": 0, "packing": 90}, "nominal_atomic_percent": {"H": 33.0, "N": 23.0, "Si": 44.0}, "method": "One cell of this glass, which learned potentials quenched from the melt and DFT then relaxed. One cell's values scatter about the glass's. Springs hindered gas molecules from forming while it was hot, and where there is Si they also hinder any O from bonding to C or H. The density is an input. So fast a quench leaves far more dangling bonds than a real film has, and the composition may really crystallise or unmix. VASP then calculated the cells in r²SCAN+rVV10 at one k-point, without spin. A cell counts as relaxed if no force is over 0.15 eV/Å. A learned potential proposes how the ions follow a strain or a field, and directions in which it slides are pinned. That can leave one cell's modulus a fifth too high. The moduli are Voigt's averages, an upper bound. Neighbours are counted within 0.4 Å of the sum of their covalent radii but not across four-membered rings, and their means are over the atoms other than hydrogen. The mean bond length averages each kind of bond's median, and leaves out bonds to hydrogen. The formation energy is from the elements' crystals and molecules, whose runs had their own cutoff and k-meshes, with no correction. The electrons' responses are plain r²SCAN's. The spectrum is of independent electrons on a finer mesh, with the empty bands raised by HSE06's shift. The index is at 633 nm, from ε∞ in a finite field, with that spectrum's dispersion. A defect's absorption can pull a cell's index below √ε∞.", "check_against_measurements": {"summary": "Against measurements on deposited films, at their measured densities, this method's mean error, and its root-mean-square error in a change, were: Young's modulus 15% high and 31% (9 cases, and 4 with no value); index 31% high and 76% (10 cases, and 7 with no value); dielectric constant κ 4% low and 23% (13 cases, and 1 with no value). Over amorphous materials of all sorts, they were 1% high and 2% for 50 bond lengths, and 1% high and 13% for 53 coordination numbers. The index did no better than predicting no change. No formation energy or thermal conductivity was compared.", "properties": {"Young's modulus": {"bar": "missed, with an error in a change of 31%, against a bar of 22% and 143% for predicting no change", "least_change_taken_as_resolved": "37%"}, "dielectric constant κ": {"bar": "missed, with an error in a change of 23%, against a bar of 15% and 40% for predicting no change", "least_change_taken_as_resolved": "27%"}, "mean bond length": {"bar": "missed, with an error in a change of 2.7% among films, against a bar of 2% and 22% for predicting no change", "least_change_taken_as_resolved": "4%"}, "mean coordination number": {"bar": "missed, with an error in a change of 13% (15% among films), against a bar of 10% and 69% for predicting no change", "least_change_taken_as_resolved": "17%"}}, "failed": {"refractive index": "an error in a change of 76%, against a bar of 3.5% and 18% for predicting no change"}}, "atoms_in_the_cell": {"H": 42, "N": 30, "Si": 56}, "density_g_per_cm3": 2.154, "youngs_modulus_gpa": 87.769, "mean_coordination": 3.616, "mean_bond_length_angstrom": 1.958, "formation_energy_ev_per_atom": -0.362, "pressure_gpa": 0.213, "bulk_modulus_gpa": 59.201, "shear_modulus_gpa": 35.026, "failures": [], "structure_from_the_learned_potential": {"cubic_cell_side_angstrom": 11.62, "positions_angstrom": {"H": [[7.999, 3.765, 10.31], [8.151, 2.426, 5.956], [3.454, 2.227, 7.519], [4.797, 10.201, 1.08], [8.271, 11.486, 5.243], [4.757, 8.888, 8.734], [7.566, 9.482, 6.359], [5.71, 10.15, 5.49], [9.465, 10.206, 0.295], [1.941, 6.039, 10.837], [5.22, 8.482, 6.753], [4.076, 5.687, 11.504], [0.389, 4.02, 4.373], [7.658, 9.823, 10.418], [7.152, 0.164, 9.399], [3.747, 3.725, 1.148], [10.865, 1.658, 5.311], [7.171, 8.274, 8.263], [3.105, 9.136, 5.77], [9.574, 8.468, 10.45], [2.127, 11.206, 4.612], [5.518, 9.998, 10.592], [9.775, 9.813, 8.799], [4.489, 2.149, 9.273], [10.537, 1.277, 1.052], [4.347, 6.143, 9.756], [11.454, 10.168, 4.043], [0.932, 8.793, 5.848], [5.997, 4.227, 5.752], [6.058, 5.033, 0.723], [0.039, 1.259, 3.185], [5.694, 0.648, 5.521], [0.863, 6.696, 1.402], [6.299, 1.384, 10.764], [8.197, 6.269, 9.355], [4.242, 10.959, 6.962], [0.162, 7.354, 3.456], [2.283, 3.233, 3.014], [8.803, 7.389, 7.463], [2.93, 9.762, 7.675], [2.42, 1.621, 4.662], [4.172, 4.386, 7.444]], "N": [[6.176, 5.895, 7.791], [7.551, 2.702, 1.013], [7.23, 4.095, 3.541], [8.263, 5.439, 5.814], [5.328, 7.16, 1.565], [7.085, 1.213, 3.293], [7.358, 11.379, 0.976], [9.472, 11.458, 2.942], [4.569, 11.288, 3.522], [4.844, 8.304, 4.101], [5.145, 1.493, 1.465], [4.782, 2.584, 4.066], [3.716, 8.284, 11.219], [6.212, 7.448, 10.434], [0.267, 4.289, 1.875], [9.542, 8.532, 3.369], [9.566, 2.846, 2.869], [2.089, 5.854, 3.562], [2.763, 4.045, 5.418], [3.696, 6.56, 6.113], [10.574, 7.106, 5.706], [4.808, 5.475, 3.878], [7.247, 6.948, 3.51], [9.719, 5.63, 3.375], [4.031, 1.975, 6.728], [7.745, 8.384, 1.054], [9.583, 4.689, 0.574], [7.096, 9.886, 3.304], [6.983, 5.41, 0.518], [3.817, 6.5, 8.963]], "Si": [[0.612, 0.097, 0.003], [2.128, 6.509, 9.344], [8.128, 5.529, 4.054], [3.289, 5.552, 4.763], [2.646, 11.251, 10.547], [10.905, 7.979, 10.882], [8.21, 10.804, 6.543], [10.453, 5.027, 8.65], [2.019, 9.282, 2.166], [3.461, 2.493, 5.208], [7.776, 11.361, 2.674], [10.229, 10.273, 7.455], [10.448, 9.987, 2.966], [10.594, 5.569, 11.015], [9.486, 6.283, 6.764], [2.794, 11.148, 3.287], [7.861, 2.697, 2.722], [5.015, 8.671, 10.154], [5.544, 9.92, 4.055], [0.355, 0.137, 7.902], [1.418, 3.015, 10.1], [3.748, 2.261, 0.826], [0.918, 4.614, 0.232], [4.211, 8.176, 5.733], [11.566, 2.03, 6.572], [3.405, 1.821, 10.245], [2.098, 6.957, 2.187], [6.98, 6.984, 8.949], [6.69, 7.113, 0.461], [0.016, 9.634, 0.96], [1.894, 10.171, 8.643], [4.441, 5.821, 7.535], [11.385, 1.384, 9.785], [8.017, 9.937, 0.207], [8.024, 4.117, 0.125], [10.342, 1.313, 2.515], [10.198, 4.382, 2.18], [7.001, 0.561, 7.989], [1.949, 1.072, 1.696], [5.655, 4.043, 4.14], [7.07, 4.735, 6.869], [11.382, 8.381, 6.666], [5.335, 1.189, 3.136], [5.029, 0.574, 6.829], [10.075, 2.758, 8.322], [10.441, 7.143, 3.961], [0.647, 8.205, 8.92], [1.308, 4.311, 3.232], [1.264, 3.915, 6.345], [6.614, 1.29, 0.56], [3.5, 9.773, 0.497], [7.923, 8.407, 2.818], [3.859, 6.924, 0.691], [1.119, 4.686, 8.459], [7.938, 2.605, 7.428], [5.531, 6.954, 3.248]]}}, "structure_relaxed_by_dft": {"cubic_cell_side_angstrom": 11.62, "positions_angstrom": {"H": [[8.059, 3.726, 10.316], [8.199, 2.309, 5.971], [3.35, 2.219, 7.503], [4.819, 10.273, 1.019], [8.235, 11.479, 5.303], [4.692, 8.792, 8.706], [7.556, 9.442, 6.428], [5.743, 10.168, 5.484], [9.468, 10.196, 0.293], [1.93, 6.042, 10.814], [5.169, 8.55, 6.784], [4.048, 5.677, 11.517], [0.603, 3.618, 4.166], [7.649, 9.824, 10.404], [7.061, 0.155, 9.429], [3.809, 3.656, 0.923], [10.721, 1.644, 5.461], [7.145, 8.251, 8.269], [3.048, 9.132, 5.717], [9.576, 8.474, 10.423], [2.176, 11.221, 4.654], [5.5, 9.998, 10.518], [9.803, 9.862, 8.866], [4.516, 2.122, 9.243], [10.65, 1.315, 1.172], [4.345, 6.137, 9.784], [11.466, 10.187, 4.03], [0.911, 8.815, 5.859], [5.964, 4.166, 5.812], [6.062, 5.019, 0.657], [11.534, 1.144, 3.52], [5.697, 0.681, 5.558], [0.874, 6.758, 1.409], [6.347, 1.426, 10.753], [8.201, 6.235, 9.368], [4.212, 10.921, 6.903], [0.181, 7.379, 3.501], [2.682, 3.627, 2.675], [8.776, 7.352, 7.527], [2.878, 9.719, 7.561], [2.385, 1.669, 4.557], [4.19, 4.346, 7.357]], "N": [[6.178, 5.853, 7.8], [7.594, 2.708, 1.037], [7.233, 4.098, 3.573], [8.247, 5.429, 5.838], [5.327, 7.137, 1.573], [7.099, 1.218, 3.304], [7.369, 11.386, 0.971], [9.462, 11.437, 2.926], [4.571, 11.298, 3.518], [4.848, 8.306, 4.117], [5.185, 1.504, 1.469], [4.776, 2.588, 4.087], [3.733, 8.277, 11.238], [6.203, 7.433, 10.433], [0.297, 4.365, 1.867], [9.55, 8.532, 3.339], [9.595, 2.865, 2.897], [2.063, 5.917, 3.587], [2.709, 4.067, 5.371], [3.701, 6.572, 6.132], [10.499, 7.181, 5.731], [4.81, 5.483, 3.915], [7.252, 6.945, 3.509], [9.731, 5.641, 3.415], [3.919, 1.933, 6.713], [7.733, 8.386, 1.049], [9.598, 4.723, 0.611], [7.092, 9.88, 3.29], [6.996, 5.399, 0.491], [3.795, 6.411, 8.971]], "Si": [[0.708, 0.1, 0.059], [2.102, 6.427, 9.311], [8.132, 5.535, 4.082], [3.262, 5.576, 4.781], [2.644, 11.202, 10.455], [10.915, 8.006, 10.882], [8.171, 10.786, 6.602], [10.462, 5.025, 8.675], [2.035, 9.327, 2.155], [3.396, 2.514, 5.196], [7.774, 11.362, 2.674], [10.226, 10.317, 7.504], [10.458, 9.986, 2.949], [10.6, 5.605, 11.02], [9.484, 6.271, 6.791], [2.777, 11.203, 3.287], [7.886, 2.704, 2.75], [5.001, 8.651, 10.131], [5.542, 9.929, 4.052], [0.355, 0.188, 7.906], [1.465, 3.013, 10.047], [3.738, 2.161, 0.795], [0.887, 4.581, 0.209], [4.183, 8.195, 5.747], [11.574, 2.098, 6.597], [3.425, 1.756, 10.189], [2.092, 7.006, 2.219], [6.979, 6.955, 8.954], [6.689, 7.104, 0.46], [0.032, 9.654, 0.946], [1.884, 10.152, 8.559], [4.438, 5.78, 7.53], [11.4, 1.367, 9.876], [8.015, 9.945, 0.197], [8.06, 4.111, 0.131], [10.385, 1.31, 2.627], [10.229, 4.408, 2.22], [6.916, 0.552, 8.018], [1.869, 1.228, 1.825], [5.643, 4.042, 4.129], [7.069, 4.679, 6.877], [11.36, 8.414, 6.683], [5.34, 1.203, 3.144], [4.96, 0.569, 6.829], [10.088, 2.752, 8.373], [10.446, 7.162, 3.984], [0.658, 8.177, 8.911], [1.464, 4.275, 3.142], [1.037, 4.133, 6.143], [6.645, 1.309, 0.56], [3.516, 9.804, 0.472], [7.926, 8.403, 2.814], [3.848, 6.916, 0.701], [1.121, 4.612, 8.4], [7.958, 2.549, 7.434], [5.528, 6.955, 3.262]]}}, "run_times": ["melt and quenches on learned NEPs in LAMMPS, and an anneal on PET-MAD-S 1.6, 6 runs (128 to 132 atoms): 6,730 to 8,401 s each on 4 vCPUs (AMD EPYC).", "r²SCAN+rVV10 relaxation in VASP, 6 runs (128 to 132 atoms): 716 to 2,628 s each on 16 vCPUs (AMD EPYC, Intel Xeon).", "r²SCAN response to a field in VASP, 4 runs (129 to 132 atoms): 1,563 to 2,623 s each on 16 vCPUs (AMD EPYC).", "r²SCAN+rVV10 force constants in VASP, 4 runs (129 to 132 atoms): 567 to 818 s each on 16 vCPUs (AMD EPYC, Intel Xeon).", "r²SCAN+rVV10 elastic constants in VASP, 6 runs (128 to 132 atoms): 946 to 2,854 s each on 16 vCPUs (AMD EPYC, Intel Xeon).", "HSE06 levels in VASP, 4 runs (129 to 132 atoms): 140 to 211 s each on 16 vCPUs (AMD EPYC).", "r²SCAN optical spectrum in VASP, 4 runs (129 to 132 atoms): 392 to 1,068 s each on 16 vCPUs (AMD EPYC, Intel Xeon)."]}